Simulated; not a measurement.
{"formula": "NiCuAu6", "space_group": "I4/mmm", "property": "orbital make-up of the electronic states", "method": {"name": "r²SCAN, with Löwdin's projections of the states", "program": "our DFT code", "known_error": "In our tests on 61 crystals, our DFT code and VASP agreed within 0.05 eV on a centre and 1 point on a share nine times in ten, but another choice of orbitals often changes a share by 10 to 60% of itself, and typically moves a centre by 0.1 eV, or by 0.3 for an early metal's d and 0.7 for a metal's p."}, "notes": ["Our DFT code projects the states on free atoms' orbitals, made orthogonal by Löwdin's method, and our own script averages over energy, so counts and shares are approximate.", "A shell's centre is the mean energy of the middle 80% of its filled states, over all its element's atoms, and its marks are the means around their 10% and 90% points. Its count includes its share of the bonds, so a formally empty shell has one too.", "Energies are from the Fermi level, and states are counted down to −12 eV. A shell may have gaps between its marks, so its centre is a mean and needn't be a level. Weight in a distant band can pull a mark far out, and the centre too.", "Densities of states are of both spins, and are converged to about 5%, except beside narrow peaks and in dips. Those at the Fermi level are averaged over about 0.1 eV, so beside a steep edge they take in its tail.", "These states are calculated without spin–orbit coupling, which would split Au 5d."], "caution": "Some of these results are doubtful; see the notes after them.", "values": {"filled_shells": {"Ni 3d": {"electrons_per_atom": 9.0, "centre_eV": -1.08, "lower_mark_eV": -3.5, "upper_mark_eV": -0.5}, "Cu 3d": {"electrons_per_atom": 9.8, "centre_eV": -2.52, "lower_mark_eV": -4.7, "upper_mark_eV": -1.6}, "Au 5d": {"electrons_per_atom": 9.8, "centre_eV": -4.46, "lower_mark_eV": -6.4, "upper_mark_eV": -2.3}}, "states_at_the_fermi_level_per_eV_per_atom": 0.41, "mean_states_per_eV_per_atom_in_ranges_from_the_fermi_level": {"−1.5 to 0 eV": 0.95, "−0.3 to 0 eV": 0.41, "0 to 0.3 eV": 0.37, "0 to 1.5 eV": 0.31}, "shares_at_the_fermi_level_percent": {"Ni 3d": 37, "Au 5d": 19, "Cu 3d": 3, "the rest": 41}, "states_at_the_fermi_level_per_eV_per_atom_of_its_element": {"Ni 3d": 1.2, "Cu 3d": 0.091, "Au 5d": 0.1}}, "structure": {"cell": {"a": 4.167, "c": 14.637}, "sites": [["Ni", "2a", 0, 0, 0], ["Cu", "2b", 0, 0, 0.5], ["Au", "4e", 0, 0, 0.2491], ["Au", "8g", 0, 0.5, 0.1109]], "relaxed_in": "r²SCAN", "starting_structure": "a calculated one from the Alexandria database"}, "ground_state": {"method": "r²SCAN", "program": "our DFT code", "energy_above_hull_meV_per_atom": 26, "magnetic_order": "none", "kind_of_order_is_decided_in_this_method": false}, "notes_on_the_results": {"notes": ["Within 1.5 eV of the Fermi level the density of states, per eV and atom and averaged over about 0.1 eV, is highest (2.37) at −0.95 eV. It stays above half of that from −1.18 to −0.63 eV. Within 1.5 eV of the Fermi level it is lowest (0.23) at −0.35 eV.", "The rest of the states lies in shells that aren't named, such as most elements' outer s, or in no orbital, as between the atoms. At the Fermi level it is so large that the named shells are a poor description. Most metals' empty p shells aren't projected on, so their neighbours' counts and shares take in part of that weight.", "The remaining notes are on the crystal's structure and ground state.", "The magnetic order is undecided, since the lowest states are too close to rank with confidence."]}, "run_times": {"this_property": ["Our DFT code, r²SCAN single point with density of states (8 atoms, 9×9×9 k-mesh, 16×16×16 k-mesh for the density of states): 23 s on 16 vCPUs (AMD EPYC)."]}}